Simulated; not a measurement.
{"fragment": "MoO2Br2", "formula": "MoO2Br2", "covered_by": "CO*, 12 in the cell, or 10.7 a nm²", "face": "Mo(110)", "about": "Part of a network of reactions for the thermal atomic layer deposition of Mo on itself. The slab was cut from the crystal at rev-vdW-DF2's lattice (a = 3.149 Å), and is 6.7 Å thick, with its lowest 50% of atoms held. In rev-vdW-DF2's tests of this slab with Cl, CO and an adatom, a finer k-mesh than the energies' moved an energy of adsorption by up to 0.03 eV (1.5%), a wider cell (where the site was the same) by 0.02 eV (0.8%), and more held layers by 0.02 eV (0.9%), where the percentages are of those energies' mean size. ", "method": "Plane-wave PAW DFT in our DFT code. rev-vdW-DF2 made the structures and vibrations, from starts that learned potentials proposed, and r²SCAN+rVV10, optB88-vdW and RPBE are single points on those structures. optB88-vdW is close kin to rev-vdW-DF2, so their agreement shows little. RPBE has no dispersion, so it binds large fragments too weakly, to the slab and to each other. A star marks what is adsorbed. Energies are electronic, with no zero-point energy unless they say so. PET-MAD ran with D3 dispersion. The slab is Mo64, with its lowest 32 atoms held, in a cell of 1.12 nm² by 27.5 Å, with a dipole correction. Its k-mesh is 2×2 shifted for structures and 3×3 for energies, which are extrapolated from a Gaussian smearing of 0.2 eV. Each energy had a search for lower electronic states. rev-vdW-DF2's also tested for a magnet, and the other methods have spin only where it found one. In a bond or a structure the slab's atoms are marked (s) and the layer's (l), and z is from the slab's highest atom under the layer alone. Atoms count as bonded within 1.22 times the sum of their covalent radii plus 0.1 Å, and hollows of different stacking aren't told apart. Wavenumbers are with the slab held still, so by the reduced mass the stretch of a bond to one of its atoms is too low, by up to about half where that atom is much the lighter. The layer is held still too, so the stretch of a heavy atom's bond to one of its light atoms can be several times too low. The layer's copies are spectators, and whatever the equation names is added to them. Every structure has that same count, which stay whole on the slab but are arranged anew, and its energy is taken against the layer alone, as its own search arranged it, which needn't be the lowest way. What is added can squeeze the spectators into the rest of a small cell, which can cost more than on a wide face at this coverage. Only a metal atom that is added, bare or in a complex, may bond to spectators, and not if one of its ligands is their like. Any other bond to one counts as another species, and so as another step. Whether such a layer would form, or last at a process's temperature, isn't tested here.", "the_layer_alone_in_rev-vdW-DF2": {"copies_by_their_bonds": {"C to 1 Mo": 8, "C to 3 Mo": 4}}, "known_errors": ["Against 9 binding energies of H, O and small molecules on Ru, Rh and Ir, derived from measurements, the mean absolute error was 0.33 eV (29% of the mean size) in rev-vdW-DF2, 0.49 (43%) in r²SCAN+rVV10, 0.33 (29%) in optB88-vdW and 0.29 (25%) in RPBE. In rev-vdW-DF2, all of them were too strong. RPBE's error is mostly that of NH₃ and two alkanes, which it binds too weakly or not at all. In rev-vdW-DF2, 7 differences between them of over 0.2 eV (0.61 on average) were 25% off, and 100% had the right sign. So rev-vdW-DF2 missed our pass mark (0.2 eV and 25%, with differences under 50% off and 85% right in sign). Trends between faces are barely tested. No measured case had a halogen, a precursor or a large ligand, or was on Mo or a compound.", "In all 26 whole reactions that were checked against tabulated enthalpies (of metal halides, carbonyls and RuO₄), all four methods put the way from the gaseous precursor to the film too far uphill, by a mean 1.6 to 1.9 eV a molecule (47% to 57% of the mean size). Their spread doesn't show this error, and how it's shared among the steps is unknown.", "That check is of clean faces. Among spectators only two values were checked, water's binding among O on Ru and CO's barrier to burning among O on Rh (with 0.44 of a layer, against the measured 0.5), and the mean absolute error was 0.18 eV (20% of the mean size) in rev-vdW-DF2, 0.33 (37%) in r²SCAN+rVV10, 0.18 (21%) in optB88-vdW and 0.27 (30%) in RPBE. These are too few for a pass.", "A lower arrangement may exist. A fragment that is no step's reactant has seldom had such a start.", "Of 161 random states and tops on covered faces, a search twice as long from another seed found one lower by over 0.1 eV for 29 (18%), by 1.12 eV at most, and only a higher one for 25. It found one for 1 of the 2 that had none.", "In 14 random cases with no spin in the narrower cells, VASP's r²SCAN+rVV10 gave the saddles' heights over their two ends within 0.008 eV of this program's on average (1.0% of their mean size), and 0.04 eV at worst."], "search": "The learned potential PET-MAD relaxed 56 starts, and then 32 changes to the lowest. The starts brought the free molecule down onto the layer or into a hole in it, or took its poses from the clean face, so a lower form may lie behind a barrier. Some were set aside, as it broke up (10 starts); it bonded to a spectator (1 start); two spectators came within bonding distance (1 start). Another learned potential relaxed the lowest again. DFT relaxed 6 of the proposed structures.", "reaction": "MoO2Br2(g) → MoO2Br2*", "its_energy_eV": {"covered": {"rev-vdW-DF2": -1.32, "r²SCAN+rVV10": -2.26, "optB88-vdW": -1.11, "RPBE": 2.05, "range": "4.31 eV, 256% of their mean size (1.15 eV without RPBE)", "signs": "differ, but only by RPBE's"}, "clean": {"rev-vdW-DF2": -5.44, "r²SCAN+rVV10": -6.05, "optB88-vdW": -5.37, "RPBE": -3.3}}, "rise_from_the_clean_face_eV": {"rev-vdW-DF2": 4.11, "r²SCAN+rVV10": 3.78, "optB88-vdW": 4.27, "RPBE": 5.35, "range": "1.57 eV, 36% of their mean size (0.49 eV without RPBE)", "signs": "agree"}, "in_rev-vdW-DF2": {"bonded": "Mo to 1 Mo; Br to 2 Mo; O to 3 Mo (×2); Mo to a spectator's O; Mo to a spectator's C", "bonded_on_the_clean_face": "Mo to 4 Mo; Br to 3 Mo; Br to 2 Mo; O to 2 Mo; O to 3 Mo", "bonds_to_the_slab_Å": {"Mo1–Mo(s)": [2.71], "Br3–Mo(s)": [2.78, 2.79], "O4–Mo(s)": [2.04, 2.16, 2.24], "O5–Mo(s)": [2.04, 2.14, 2.15]}, "own_bonds_Å": {"Mo1–Br2": 2.4, "Mo1–Br3": 2.64, "Mo1–O4": 1.98, "Mo1–O5": 2.01}, "bader_charge_e": -1.09, "bader_charges_e": {"Mo1": 1.78, "Br2": -0.33, "Br3": -0.39, "O4": -1.07, "O5": -1.09}, "work_function_eV": {"the_layer_alone": 6.63, "with_it": 6.34}, "moment_of_the_cell_μB": 1.29, "wavenumbers_cm-1": "18 52 85 112 123 142 165 219 290 359 398 411 471 524 544", "to_the_nearest_spectators_Å": ["Mo1–O(l) 2.02", "Mo1–C(l) 2.41", "O5–C(l) 2.54", "O4–C(l) 2.58"], "structure_Å": "Mo1 0.00 0.00 2.61; Br2 0.01 -0.37 4.98; Br3 2.38 -1.12 2.37; O4 -0.58 -1.37 1.30; O5 1.00 1.11 1.25; Mo(s) -0.50 0.31 -0.05; Mo(s) 3.17 -2.23 -0.05; Mo(s) 2.32 0.27 -0.05; Mo(s) -2.27 -2.18 0.06; Mo(s) 0.50 -2.29 -0.17; Mo(s) 1.27 2.88 0.06; O(l) -1.66 1.14 2.74; C(l) -1.74 1.20 1.45; C(l) 0.55 3.54 1.83; C(l) -3.12 -1.54 1.78"}, "doubts": ["Some of these results are doubtful; see the notes after them."], "notes_on_the_results": {"doubts": ["On PET-MAD 10 of 56 starts of MoO2Br2* broke up, so it may split where it reaches the slab, as most of those starts put it in a ready hole in the layer. Its state is only the lowest that stayed whole.", "On PET-MAD 97 of 112 starts of MoO2Br2* on the clean face broke up, so it may split as it lands. Its state is only the lowest that stayed whole."]}, "run_times": ["a search for a fragment's layers with the learned potential PET-MAD (104 atoms): 2,762 s on 16 vCPUs (AMD EPYC).", "anneals by molecular dynamics, and relaxations with a learned potential, and not DFT (88 atoms): 91 s on one shared H100.", "relaxations with a learned potential, and not DFT, 2 runs (88 to 93 atoms): 1 s each on one shared H100.", "rev-vdW-DF2 relaxation of a slab in our DFT code, 10 runs (88 to 93 atoms): 81 to 902 s each on 16 vCPUs (AMD EPYC, Intel Xeon).", "rev-vdW-DF2 single point on a slab in our DFT code, with a search for lower electronic states, 8 runs (88 to 93 atoms): 29 to 603 s each on 16 vCPUs (AMD EPYC, Intel Xeon).", "a search for a fragment's poses with the learned potential PET-MAD (69 atoms): 492 s on 16 vCPUs (AMD EPYC).", "a search for a fragment's poses among spectators with the learned potential PET-MAD (93 atoms): 1,093 s on 16 vCPUs (Intel Xeon).", "r²SCAN+rVV10 single point on a slab in our DFT code, with a search for lower electronic states, 4 runs (88 to 93 atoms): 214 to 1,015 s each on 16 vCPUs (AMD EPYC, Intel Xeon).", "optB88-vdW single point on a slab in our DFT code, with a search for lower electronic states, 4 runs (88 to 93 atoms): 65 to 389 s each on 16 vCPUs (AMD EPYC, Intel Xeon).", "RPBE single point on a slab in our DFT code, with a search for lower electronic states, 4 runs (88 to 93 atoms): 43 to 212 s each on 16 vCPUs (AMD EPYC, Intel Xeon).", "rev-vdW-DF2 force constants of an adsorbate by finite differences in our DFT code (93 atoms): 1,856 s on 16 vCPUs (Intel Xeon).", "rev-vdW-DF2 relaxation with a molecule's height held in our DFT code, with the learned potential PET-MAD choosing the steps, 2 runs (93 atoms): 190 to 550 s each on 16 vCPUs (AMD EPYC, Intel Xeon)."]}